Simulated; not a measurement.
{"material": "In₀.₁₂₅Al₀.₄₃₇₅Ga₀.₄₃₇₅N/In₀.₂₅Al₀.₇₅N on GaN(10−10)", "family": "junctions of wurtzite nitrides and oxides", "design": {"substrate": "GaN", "face": "10-10", "first": "In0.125Al0.4375Ga0.4375N", "second": "In0.25Al0.75N"}, "junction": "In₀.₁₂₅Al₀.₄₃₇₅Ga₀.₄₃₇₅N/In₀.₂₅Al₀.₇₅N on GaN(10−10)", "substrate": "GaN", "face": "10-10", "method": "VASP 6.6.1, with our DFT code for larger cells. Each layer is strained to the substrate's lattice and relaxed in r²SCAN+rVV10. Its band edges are HSE06's, plus the shift that spin–orbit coupling gives the valence edge in r²SCAN. A superlattice of the two, relaxed in r²SCAN, lines them up. An alloy's conduction edge is the centre of its lowest unfolded valley. For the second layer, our DFT code then relaxed the small cell and several random ones of 256 atoms in r²SCAN+rVV10, under the same strain, and calculated their levels in HSE06. The random cells' mean edges take the place of the small cell's. They are lined up with that cell by the mean potential at their atoms. The two programs' energies are matched at the small cell's highest filled and lowest empty levels, and our DFT code's unfolded weights are scaled to match VASP's in the small cell. The superlattice, the spin–orbit shift and the structures that are shown are the small cell's.", "check_against_measurements": {"summary": "Against ten measured wurtzite junctions, all with GaN or ZnO as one side, changes in the barrier for holes were worse than predicting none. That comes from ScAlN on GaN, which missed a second-hand value (Jin et al., 2020, as quoted by Lonergan et al., 2026) by 0.79 eV. Our DFT code gives the same barrier within 0.01, and the cause is unchecked. Scandium was left out of these rules after that was seen. The other nine missed by 0.07 on average, where their measured barriers average only 0.11 and none is over 0.25, so they miss the bar too. Of four barriers for electrons, two came out at about half the measured value, and one at over twice it. Larger barriers are unchecked, and the gaps weren't scored.", "properties": {"barrier for electrons": {"bar": "missed, with only four measured junctions against the six needed, which were 0.18 eV off on barriers that average 0.33", "least_change_taken_as_resolved": "0.35 eV"}, "barrier for holes": {"bar": "missed, with an error in a change of 0.25 eV, or 0.09 without one junction with scandium, where predicting no change has 0.17 and the bar is half of that", "least_change_taken_as_resolved": "0.35 eV"}}, "failed": {"barrier for holes, counting one junction with scandium, which was then left out of the family": "an error in a change of 0.25 eV, against a bar of 0.09 and 0.17 for predicting no change"}}, "limits": "The atoms are at rest and the interfaces abrupt. Each layer is taken as coherent and uniform, whether or not it could be grown so. This method's gaps are mostly too small, by up to about 0.3 eV in cubic III–V compounds, 0.5 in cubic II–VI ones and 0.9 in ZnO, so it can close a narrow gap that is really open. In the second layer, the small cell lines indium up in a chain, which tends to lift and split its top valence levels. That is why the edges are from larger cells. The splitting and the structures that are shown, the superlattice's too, have the chain, and aren't the random alloy's. The random cells' standard errors are only from the scatter between them, and their edges aren't known to have converged with their size. In the second layer, the highest level of some random cells is a tail state with little of Γ's weight, and their band itself lies lower. The alloy of the first layer has only its small cell. An alloy's small cell can split its top valence bands without any strain, which lifts its valence edge. The small cell also mixes the valleys, so the conduction edge can lie 0.3 eV or more above the cell's lowest level, and is then uncertain by about 0.1. The check against measurements was made without the larger cells, so it doesn't test that step.", "definition": "A barrier is the step in energy that a carrier meets in passing from the first layer into the second, as the mean of the superlattice's two interfaces. For electrons it is the second layer's conduction edge less the first's, and for holes the first layer's valence edge less the second's.", "barriers_eV": {"HSE06": {"electrons": -0.098, "holes": 0.1}, "HSE06 with spin–orbit coupling": {"electrons": -0.098, "holes": 0.108}}, "alignment_as_calculated": "of type II, with electrons in the second layer and holes in the first, whose edges lie 3.42 eV apart, though its smaller barrier is near enough to zero for the method's error to change the type", "first_layer": {"material": "In0.125Al0.4375Ga0.4375N", "cell": "one special quasirandom structure of 32 atoms", "unstrained_a_by_Vegards_law_A": 3.192, "mean_strain_in_plane_percent": 0.1, "strain_along_growth_axis_percent": -0.05, "mean_tensile_stress_in_plane_GPa": 0.1, "mean_bond_lengths_A": {"Al–N": 1.904, "Ga–N": 1.956, "In–N": 2.098}, "band_gap_eV": {"HSE06": 3.522, "HSE06 with spin–orbit coupling": 3.517}, "HSE06_valleys_above_conduction_edge_eV": {"Γ": [0.0], "U": [1.91, 1.93, 1.93], "K": [2.55], "M": [2.79, 2.8, 2.77]}, "r2SCAN_splitting_of_top_two_valence_bands_by_strain_and_the_cells_low_symmetry_eV": 0.027, "structure_before_relaxing": {"cell_A": [[10.362, 0.0, 0.0], [0.0, 6.364, 0.0], [0.0, -3.182, 5.526]], "symbols": ["Al", "N", "In", "N", "In", "N", "Al", "N", "Al", "N", "Ga", "N", "Ga", "N", "Ga", "N", "Ga", "N", "Al", "N", "Ga", "N", "Ga", "N", "Ga", "N", "Al", "N", "Al", "N", "Al", "N"], "positions_A": [[1.295, 0.0, 1.842], [3.238, 0.0, 1.842], [3.886, 1.591, 0.921], [0.648, 1.591, 0.921], [1.295, -1.591, 4.605], [3.238, -1.591, 4.605], [3.886, 0.0, 3.684], [0.648, 0.0, 3.684], [1.295, 3.182, 1.842], [3.238, 3.182, 1.842], [3.886, 4.773, 0.921], [0.648, 4.773, 0.921], [1.295, 1.591, 4.605], [3.238, 1.591, 4.605], [3.886, 3.182, 3.684], [0.648, 3.182, 3.684], [6.476, 0.0, 1.842], [8.419, 0.0, 1.842], [9.067, 1.591, 0.921], [5.829, 1.591, 0.921], [6.476, -1.591, 4.605], [8.419, -1.591, 4.605], [9.067, 0.0, 3.684], [5.829, 0.0, 3.684], [6.476, 3.182, 1.842], [8.419, 3.182, 1.842], [9.067, 4.773, 0.921], [5.829, 4.773, 0.921], [6.476, 1.591, 4.605], [8.419, 1.591, 4.605], [9.067, 3.182, 3.684], [5.829, 3.182, 3.684]]}, "structure_after_relaxing": {"cell_A": [[10.362, 0.0, 0.0], [0.0, 6.364, 0.0], [0.0, -3.182, 5.526]], "symbols": ["Al", "N", "In", "N", "In", "N", "Al", "N", "Al", "N", "Ga", "N", "Ga", "N", "Ga", "N", "Ga", "N", "Al", "N", "Ga", "N", "Ga", "N", "Ga", "N", "Al", "N", "Al", "N", "Al", "N"], "positions_A": [[1.229, -0.006, 1.853], [3.134, -0.089, 1.947], [3.917, 1.595, 0.965], [0.588, 1.584, 1.061], [1.271, -1.602, 4.594], [3.383, -1.559, 4.484], [3.908, 0.006, 3.664], [0.594, 0.1, 3.599], [1.198, 3.182, 1.858], [3.094, 3.278, 1.91], [3.84, 4.773, 0.94], [0.618, 4.774, 0.947], [1.275, 1.592, 4.598], [3.26, 1.556, 4.584], [3.915, 3.173, 3.663], [0.537, 3.072, 3.603], [6.527, -0.022, 1.84], [8.471, -0.018, 1.803], [9.047, 1.589, 0.941], [6.027, 1.598, 0.919], [6.522, -1.583, 4.576], [8.497, -1.624, 4.62], [9.035, 0.026, 3.682], [5.834, 0.046, 3.683], [6.546, 3.21, 1.837], [8.499, 3.199, 1.84], [9.068, 4.773, 0.912], [5.828, 4.773, 0.881], [6.473, 1.59, 4.606], [8.379, 1.625, 4.642], [9.028, 3.156, 3.682], [5.887, 3.145, 3.682]]}}, "second_layer": {"material": "In0.25Al0.75N", "cell": "one special quasirandom structure of 32 atoms, and 12 random cells of 256 for its edges", "unstrained_a_by_Vegards_law_A": 3.212, "mean_strain_in_plane_percent": -0.22, "strain_along_growth_axis_percent": 0.11, "mean_tensile_stress_in_plane_GPa": -1.5, "mean_bond_lengths_A": {"Al–N": 1.909, "In–N": 2.104}, "band_gap_eV": {"HSE06": 3.524, "HSE06 with spin–orbit coupling": 3.526}, "standard_errors_of_the_random_cells_mean_eV": {"valence_edge": 0.024, "conduction_edge": 0.007, "gap": 0.029}, "small_cells_HSE06_valleys_above_its_own_conduction_edge_eV": {"Γ": [0.0], "U": [1.83, 1.85, 1.82], "K": [2.3], "M": [2.63, 2.68, 2.6]}, "small_cells_r2SCAN_splitting_of_top_two_valence_bands_by_strain_and_its_low_symmetry_eV": 0.161, "small_cells_own_highest_level_above_the_valence_edge_eV": 0.029, "structure_before_relaxing": {"cell_A": [[10.362, 0.0, 0.0], [0.0, 6.364, 0.0], [0.0, -3.182, 5.571]], "symbols": ["In", "N", "Al", "N", "Al", "N", "In", "N", "Al", "N", "Al", "N", "Al", "N", "Al", "N", "Al", "N", "Al", "N", "Al", "N", "Al", "N", "In", "N", "Al", "N", "In", "N", "Al", "N"], "positions_A": [[1.295, 0.0, 1.857], [3.238, 0.0, 1.857], [3.886, 1.591, 0.928], [0.648, 1.591, 0.928], [1.295, -1.591, 4.642], [3.238, -1.591, 4.642], [3.886, 0.0, 3.714], [0.648, 0.0, 3.714], [1.295, 3.182, 1.857], [3.238, 3.182, 1.857], [3.886, 4.773, 0.928], [0.648, 4.773, 0.928], [1.295, 1.591, 4.642], [3.238, 1.591, 4.642], [3.886, 3.182, 3.714], [0.648, 3.182, 3.714], [6.476, 0.0, 1.857], [8.419, 0.0, 1.857], [9.067, 1.591, 0.928], [5.829, 1.591, 0.928], [6.476, -1.591, 4.642], [8.419, -1.591, 4.642], [9.067, 0.0, 3.714], [5.829, 0.0, 3.714], [6.476, 3.182, 1.857], [8.419, 3.182, 1.857], [9.067, 4.773, 0.928], [5.829, 4.773, 0.928], [6.476, 1.591, 4.642], [8.419, 1.591, 4.642], [9.067, 3.182, 3.714], [5.829, 3.182, 3.714]]}, "structure_after_relaxing": {"cell_A": [[10.362, 0.0, 0.0], [0.0, 6.364, 0.0], [0.0, -3.182, 5.57]], "symbols": ["In", "N", "Al", "N", "Al", "N", "In", "N", "Al", "N", "Al", "N", "Al", "N", "Al", "N", "Al", "N", "Al", "N", "Al", "N", "Al", "N", "In", "N", "Al", "N", "In", "N", "Al", "N"], "positions_A": [[1.255, 0.014, 1.86], [3.345, 0.016, 1.731], [3.875, 1.579, 0.898], [0.574, 1.717, 0.847], [1.238, -1.595, 4.665], [3.118, -1.695, 4.738], [3.915, -0.019, 3.738], [0.593, -0.018, 3.856], [1.275, 3.171, 1.835], [3.229, 3.169, 1.852], [3.824, 4.784, 0.921], [0.631, 4.644, 0.866], [1.231, 1.583, 4.659], [3.141, 1.693, 4.72], [3.747, 3.198, 3.743], [0.698, 3.186, 3.698], [6.502, -0.002, 1.817], [8.469, -0.012, 1.832], [9.065, 1.594, 0.904], [5.807, 1.482, 0.833], [6.501, -1.614, 4.639], [8.436, -1.631, 4.639], [9.054, -0.028, 3.72], [6.047, -0.114, 3.628], [6.462, 3.19, 1.885], [8.602, 3.18, 1.874], [9.128, 4.754, 0.923], [5.699, 4.904, 0.992], [6.528, 1.65, 4.654], [8.653, 1.604, 4.641], [9.16, 3.189, 3.708], [5.63, 3.338, 3.799]]}}, "superlattice_before_relaxing": {"cell_A": [[10.362, 0.0, 0.0], [0.0, 6.364, 0.0], [0.0, 0.0, 22.192]], "symbols": ["Al", "N", "In", "N", "In", "N", "Al", "N", "Al", "N", "Ga", "N", "Ga", "N", "Ga", "N", "Ga", "N", "Al", "N", "Ga", "N", "Ga", "N", "Ga", "N", "Al", "N", "Al", "N", "Al", "N", "Al", "N", "In", "N", "In", "N", "Al", "N", "Al", "N", "Ga", "N", "Ga", "N", "Ga", "N", "Ga", "N", "Al", "N", "Ga", "N", "Ga", "N", "Ga", "N", "Al", "N", "Al", "N", "Al", "N", "In", "N", "Al", "N", "Al", "N", "In", "N", "Al", "N", "Al", "N", "Al", "N", "Al", "N", "Al", "N", "Al", "N", "Al", "N", "Al", "N", "In", "N", "Al", "N", "In", "N", "Al", "N", "In", "N", "Al", "N", "Al", "N", "In", "N", "Al", "N", "Al", "N", "Al", "N", "Al", "N", "Al", "N", "Al", "N", "Al", "N", "Al", "N", "In", "N", "Al", "N", "In", "N", "Al", "N"], "positions_A": [[1.229, 6.358, 1.853], [3.134, 6.275, 1.947], [3.917, 1.595, 0.965], [0.588, 1.584, 1.061], [1.271, 4.762, 4.594], [3.383, 4.805, 4.484], [3.908, 0.006, 3.664], [0.594, 0.1, 3.599], [1.198, 3.182, 1.858], [3.094, 3.278, 1.91], [3.84, 4.773, 0.94], [0.618, 4.774, 0.947], [1.275, 1.592, 4.598], [3.26, 1.556, 4.584], [3.915, 3.173, 3.663], [0.537, 3.072, 3.603], [6.527, 6.342, 1.84], [8.471, 6.346, 1.803], [9.047, 1.589, 0.941], [6.027, 1.598, 0.919], [6.522, 4.781, 4.576], [8.497, 4.74, 4.62], [9.035, 0.026, 3.682], [5.834, 0.046, 3.683], [6.546, 3.21, 1.837], [8.499, 3.199, 1.84], [9.068, 4.773, 0.912], [5.828, 4.773, 0.881], [6.473, 1.59, 4.606], [8.379, 1.625, 4.642], [9.028, 3.156, 3.682], [5.887, 3.145, 3.682], [1.229, 3.176, 7.379], [3.134, 3.093, 7.473], [3.917, 4.777, 6.491], [0.588, 4.766, 6.588], [1.271, 1.58, 10.12], [3.383, 1.623, 10.01], [3.908, 3.188, 9.19], [0.594, 3.282, 9.125], [1.198, 0.0, 7.384], [3.094, 0.096, 7.436], [3.84, 1.591, 6.466], [0.618, 1.592, 6.473], [1.275, 4.774, 10.124], [3.26, 4.738, 10.11], [3.915, 6.355, 9.189], [0.537, 6.254, 9.129], [6.527, 3.16, 7.367], [8.471, 3.164, 7.329], [9.047, 4.771, 6.467], [6.027, 4.78, 6.445], [6.522, 1.599, 10.103], [8.497, 1.558, 10.146], [9.035, 3.208, 9.209], [5.834, 3.228, 9.209], [6.546, 0.028, 7.363], [8.499, 0.017, 7.366], [9.068, 1.591, 6.438], [5.828, 1.591, 6.407], [6.473, 4.772, 10.132], [8.379, 4.807, 10.168], [9.028, 6.338, 9.208], [5.887, 6.327, 9.208], [1.255, 0.014, 12.912], [3.345, 0.016, 12.783], [3.875, 1.579, 11.95], [0.574, 1.717, 11.899], [1.238, 4.769, 15.717], [3.118, 4.669, 15.79], [3.915, 6.345, 14.79], [0.593, 6.346, 14.909], [1.275, 3.171, 12.887], [3.229, 3.169, 12.904], [3.824, 4.784, 11.973], [0.631, 4.644, 11.918], [1.231, 1.583, 15.711], [3.141, 1.693, 15.772], [3.747, 3.198, 14.795], [0.698, 3.186, 14.75], [6.502, 6.362, 12.869], [8.469, 6.352, 12.885], [9.065, 1.594, 11.957], [5.807, 1.482, 11.886], [6.501, 4.75, 15.692], [8.436, 4.733, 15.691], [9.054, 6.336, 14.772], [6.047, 6.25, 14.68], [6.462, 3.19, 12.937], [8.602, 3.18, 12.926], [9.128, 4.754, 11.975], [5.699, 4.904, 12.044], [6.528, 1.65, 15.707], [8.653, 1.604, 15.693], [9.16, 3.189, 14.761], [5.63, 3.338, 14.851], [1.255, 3.196, 18.482], [3.345, 3.198, 18.353], [3.875, 4.761, 17.52], [0.574, 4.899, 17.469], [1.238, 1.587, 21.287], [3.118, 1.487, 21.36], [3.915, 3.163, 20.359], [0.593, 3.164, 20.478], [1.275, 6.353, 18.457], [3.229, 6.351, 18.474], [3.824, 1.602, 17.543], [0.631, 1.462, 17.488], [1.231, 4.765, 21.281], [3.141, 4.875, 21.342], [3.747, 0.016, 20.365], [0.698, 0.004, 20.319], [6.502, 3.18, 18.439], [8.469, 3.17, 18.454], [9.065, 4.776, 17.526], [5.807, 4.664, 17.455], [6.501, 1.568, 21.261], [8.436, 1.551, 21.261], [9.054, 3.154, 20.342], [6.047, 3.068, 20.25], [6.462, 0.008, 18.507], [8.602, 6.362, 18.496], [9.128, 1.572, 17.545], [5.699, 1.722, 17.614], [6.528, 4.832, 21.276], [8.653, 4.786, 21.263], [9.16, 0.007, 20.33], [5.63, 0.156, 20.42]]}, "superlattice_after_relaxing": {"cell_A": [[10.362, 0.0, 0.0], [0.0, 6.364, 0.0], [0.0, 0.0, 22.192]], "symbols": ["Al", "N", "In", "N", "In", "N", "Al", "N", "Al", "N", "Ga", "N", "Ga", "N", "Ga", "N", "Ga", "N", "Al", "N", "Ga", "N", "Ga", "N", "Ga", "N", "Al", "N", "Al", "N", "Al", "N", "Al", "N", "In", "N", "In", "N", "Al", "N", "Al", "N", "Ga", "N", "Ga", "N", "Ga", "N", "Ga", "N", "Al", "N", "Ga", "N", "Ga", "N", "Ga", "N", "Al", "N", "Al", "N", "Al", "N", "In", "N", "Al", "N", "Al", "N", "In", "N", "Al", "N", "Al", "N", "Al", "N", "Al", "N", "Al", "N", "Al", "N", "Al", "N", "Al", "N", "In", "N", "Al", "N", "In", "N", "Al", "N", "In", "N", "Al", "N", "Al", "N", "In", "N", "Al", "N", "Al", "N", "Al", "N", "Al", "N", "Al", "N", "Al", "N", "Al", "N", "Al", "N", "In", "N", "Al", "N", "In", "N", "Al", "N"], "positions_A": [[1.23, 6.387, 1.824], [3.119, 6.317, 1.999], [3.869, 1.571, 0.887], [0.62, 1.57, 0.881], [1.262, 4.765, 4.554], [3.381, 4.803, 4.502], [3.906, 0.019, 3.697], [0.582, 0.117, 3.567], [1.198, 3.158, 1.803], [3.088, 3.245, 1.907], [3.768, 4.803, 1.004], [0.651, 4.791, 0.947], [1.272, 1.592, 4.586], [3.253, 1.561, 4.614], [3.908, 3.165, 3.67], [0.537, 3.059, 3.558], [6.504, 6.392, 1.894], [8.461, 6.357, 1.777], [9.061, 1.585, 0.886], [6.009, 1.624, 0.871], [6.517, 4.78, 4.589], [8.502, 4.739, 4.611], [9.027, 0.032, 3.671], [5.834, 0.068, 3.73], [6.53, 3.185, 1.897], [8.501, 3.191, 1.816], [9.123, 4.777, 0.924], [5.736, 4.777, 1.132], [6.477, 1.596, 4.645], [8.383, 1.628, 4.641], [9.03, 3.151, 3.668], [5.882, 3.13, 3.728], [1.234, 3.168, 7.36], [3.138, 3.079, 7.508], [3.902, 4.781, 6.524], [0.604, 4.77, 6.569], [1.316, 1.6, 10.138], [3.446, 1.646, 10.187], [3.915, 3.174, 9.225], [0.592, 3.255, 9.091], [1.199, 0.006, 7.39], [3.096, 0.11, 7.487], [3.844, 1.591, 6.489], [0.62, 1.589, 6.458], [1.285, 4.741, 10.08], [3.269, 4.721, 10.124], [3.915, 6.372, 9.25], [0.548, 6.271, 9.149], [6.529, 3.162, 7.374], [8.475, 3.164, 7.328], [9.058, 4.77, 6.466], [6.018, 4.779, 6.451], [6.474, 1.577, 10.117], [8.46, 1.555, 10.178], [9.033, 3.191, 9.215], [5.837, 3.222, 9.211], [6.551, 0.031, 7.354], [8.51, 0.016, 7.371], [9.074, 1.592, 6.437], [5.831, 1.596, 6.426], [6.475, 4.791, 10.083], [8.38, 4.801, 10.164], [9.03, 6.345, 9.223], [5.882, 6.333, 9.168], [1.258, -0.044, 12.928], [3.357, -0.007, 12.702], [3.941, 1.604, 11.978], [0.542, 1.722, 12.09], [1.245, 4.769, 15.741], [3.127, 4.673, 15.765], [3.908, 6.339, 14.738], [0.606, 6.339, 14.93], [1.282, 3.188, 12.94], [3.252, 3.186, 12.905], [3.894, 4.758, 11.912], [0.592, 4.61, 11.902], [1.236, 1.586, 15.718], [3.152, 1.686, 15.745], [3.763, 3.201, 14.788], [0.699, 3.201, 14.786], [6.53, 6.324, 12.825], [8.478, 6.339, 12.906], [9.05, 1.597, 12.016], [5.829, 1.465, 11.954], [6.507, 4.741, 15.684], [8.438, 4.735, 15.7], [9.065, 6.33, 14.78], [6.038, 6.212, 14.636], [6.469, 3.232, 12.894], [8.589, 3.192, 12.954], [9.071, 4.749, 11.961], [5.79, 4.907, 11.819], [6.521, 1.622, 15.672], [8.65, 1.598, 15.695], [9.158, 3.192, 14.774], [5.645, 3.333, 14.823], [1.252, 3.194, 18.517], [3.341, 3.2, 18.315], [3.88, 4.758, 17.487], [0.576, 4.891, 17.486], [1.184, 1.564, 21.262], [3.036, 1.488, 21.145], [3.916, 3.201, 20.321], [0.574, 3.188, 20.524], [1.276, 6.348, 18.454], [3.24, 6.336, 18.434], [3.83, 1.598, 17.52], [0.634, 1.467, 17.498], [1.211, 4.801, 21.314], [3.13, 4.905, 21.328], [3.751, 0.01, 20.306], [0.67, -0.011, 20.298], [6.506, 3.18, 18.429], [8.472, 3.171, 18.452], [9.065, 4.776, 17.527], [5.81, 4.665, 17.449], [6.554, 1.595, 21.258], [8.47, 1.557, 21.231], [9.043, 3.172, 20.337], [6.051, 3.084, 20.249], [6.452, -0.001, 18.533], [8.588, 6.36, 18.487], [9.125, 1.57, 17.544], [5.709, 1.711, 17.602], [6.508, 4.816, 21.364], [8.637, 4.794, 21.266], [9.145, -0.002, 20.312], [5.639, 0.156, 20.482]]}, "run_times": ["r²SCAN+rVV10 relaxation of the 32-atom cell in our DFT code (32 atoms): 21 s on 16 vCPUs (Intel Xeon).", "HSE06 levels of the 32-atom cell in our DFT code (32 atoms): 22 s on 16 vCPUs (AMD EPYC).", "r²SCAN+rVV10 relaxation of a random cell of 256 atoms in our DFT code, 12 runs (256 atoms): 92 to 314 s each on 32 vCPUs (AMD EPYC, Intel Xeon).", "HSE06 levels of a random cell of 256 atoms in our DFT code, 6 runs (256 atoms): 90 to 225 s each on 32 vCPUs (AMD EPYC, Intel Xeon).", "HSE06 levels of a random cell of 256 atoms in our DFT code, 6 runs (256 atoms): 13 to 20 s each on one H100."]}